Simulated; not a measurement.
{"title": "On SnF₄(001), one Sn atom takes 3 Br in exchange for the surface's halide", "sort": "ligand exchange", "process": "A model of a step in thermal atomic layer etching. Materials and reagents are varied systematically, so this pair needn't be a known or workable etch.", "surface": "SnF₄(001). The reacting atom is one of the top Sn atoms, chosen for its low coordination. It starts with 6 F as neighbours, of which 2 F are terminal.", "notation": "Each energy is that of its equation's right side less the left, so it's negative where energy is released. What isn't in square brackets is a gas.", "series": [{"series": "On fluorides and fluorinated surfaces, a metal atom takes 3 Br in exchange for the surface's halide", "what_changes": "the surface", "here": "SnF₄(001)"}, {"series": "On SnF₄(001), one Sn atom takes 3 of an anionic ligand in exchange for the surface's halide", "what_changes": "the ligand", "here": "Br"}, {"series": "On SnF₄(001), one Sn atom takes one Br after another", "what_changes": "their number", "here": 3}], "method": {"slab": "The slab was cut from the crystal, at r²SCAN+rVV10's lattice, as a stoichiometric and nonpolar one whose ending the learned potential PET-MAD chose. Both its sides were relaxed in r²SCAN+rVV10 before its lowest atoms were held. For this record DFT relaxed all but the 40 held atoms of the slab's 150 (Sn₃₀F₁₂₀), in a periodic cell of 12.84 by 12.84 Å at 90° (1.65 nm²) that is 30 Å high.", "dft": "Plane-wave PAW DFT in our DFT code, with a cutoff of 570 eV (around which the plane waves fade out), the Γ point alone, Gaussian smearing of 0.02 eV and a dipole correction. Each gas is one molecule in a box, at the same cutoff. Structures were converged on r²SCAN+rVV10's own forces, to 0.03 eV/Å unless a doubt says otherwise, by our optimiser, in which a learned potential only chooses the next point. Each energy is then a single point with a search for lower electronic states, magnetic ones included. The values in HSE06-D3(BJ), rev-vdW-DF2, RPBE and ωB97M-V are such single points on r²SCAN+rVV10's structures, and not those methods' own minima or saddles. RPBE has no dispersion term, so can put a state that dispersion binds, as it does a large adsorbed molecule, far too high.", "search": "Each changed surface was searched with the potential PET-MAD-S 1.6, learned from r²SCAN without spin, with D3(BJ) added, in 432 to 480 relaxations from random starts, short hot dynamics, ligands placed anew and hops of anions. Only forms in which every ligand is whole and bonded to the reacting atom, and no other metal atom has moved by over 1.6 Å, were counted. Those counts include a deeper search, from new starts and with more moves of anions, for the surface with 2 Br on its Sn atom and 2 F fewer, the surface with 3 Br on its Sn atom and 3 F fewer and the surface without its Sn atom and 4 F. The vacancy was also searched without the limit on moves, which gained 0.1 eV at most. Molecules' shapes and spins were searched with the learned potential OrbMol-v2. DFT relaxed the lowest one or few of each, and its own lowest is given. A lower form may exist.", "crystal": "The bulk crystal is SnF₄ in the space group I4/mmm, relaxed in r²SCAN+rVV10, with a 6×6×7 mesh of k-points."}, "known_errors": ["This sort missed our check against the temperatures at which chlorosilanes and TiCl₄ begin to etch fluoride powders, which tests only an order. Over 17 cases, the energy of an atom's whole removal from one flat face in r²SCAN+rVV10 put 28 of 38 like pairs (74%) in the measured order, where the mark was 75% and chance gives 50%. Those cases rest on seven slabs, and no other ligand or sort of surface was tested.", "A search with twice the effort and another seed led DFT to a form of one of the changed surfaces over 0.1 eV lower in 11 of 46 repeated cases (by up to 1.33 eV). Those repeats were made without any deeper search. On halides, slabs with 1.5 to 2.1 times the atoms changed 12 cases' energies by 0.076 eV on average (2.1% of their mean size), and by at most 0.22. VASP, on the same structures and where it found the same total moments, changed 26 cases' energies by 0.035 eV on average (1.3% of their mean size), and by at most 0.18. A finer k-mesh changed 24 cases' energies by 0.007 eV on average (0.2% of their mean size), and by at most 0.08.", "With two or more ligands on the atom, one search alone can miss a far lower form. ", "Molecules and crystals passed our check of the changes between like cases, against measured or tabulated enthalpies, which include the vibrations that these energies lack. r²SCAN+rVV10's mean errors, with their shares of the enthalpies' mean size, were 0.17 eV (5%) for 19 sublimations of halides, 0.10 eV (9%) for 13 gaseous dimers and adducts, 0.31 eV (33%) for 9 gas reactions that each exchange two to four F for Cl (half of it from InF₃ alone) and 0.33 eV (35%) for 4 reactions that form gaseous acetylacetonates. In the first two groups its values mostly lie above the enthalpies. On r²SCAN+rVV10's structures the four shares were 4, 8, 50 and 52% in HSE06-D3(BJ); 11, 10, 39 and 46% in rev-vdW-DF2; 43, 42, 41 and 53% in RPBE; 4, 5, 35 and 24% in ωB97M-V.", "Energies are electronic ones, extrapolated to no smearing, with no zero-point, thermal or entropy terms and no spin–orbit coupling. They hold for this slab and coverage, and the slab's size wasn't varied for this case.", "These are differences between minima. No barrier was calculated, nor any decomposition of the ligands, and each gas is the one written molecule, though some would condense or form larger ones."], "values": [{"quantity": "energy to take up the last ligand from its acid", "definition": "[the surface with 2 Br on its Sn atom and 2 F fewer] + HBr → [the surface with 3 Br on its Sn atom and 3 F fewer] + HF", "eV": {"r²SCAN+rVV10": 0.35, "HSE06-D3(BJ)": 0.11, "rev-vdW-DF2": 0.06, "RPBE": -0.12, "ωB97M-V": 0.4}, "agreement": "The 4 methods with dispersion agree on the sign, and span 0.34 eV, or 97% of r²SCAN+rVV10's value. RPBE, without dispersion, has the opposite sign to r²SCAN+rVV10."}, {"quantity": "energy for the atom to leave with its ligands", "definition": "[the surface with 3 Br on its Sn atom and 3 F fewer] → [the surface without its Sn atom and 4 F] + SnFBr₃", "eV": {"r²SCAN+rVV10": 2.4, "HSE06-D3(BJ)": 2.17, "rev-vdW-DF2": 1.57, "RPBE": -0.29, "ωB97M-V": 2.07}, "agreement": "The 4 methods with dispersion agree on the sign, and span 0.83 eV, or 35% of r²SCAN+rVV10's value. RPBE, without dispersion, has the opposite sign to r²SCAN+rVV10."}, {"quantity": "energy for the atom to leave as its plain halide", "definition": "[the starting surface] → [the surface without its Sn atom and 4 F] + SnF₄", "eV": {"r²SCAN+rVV10": 4.56, "HSE06-D3(BJ)": 4.04, "rev-vdW-DF2": 3.28, "RPBE": 1.47, "ωB97M-V": 4.3}, "agreement": "The 4 methods with dispersion agree on the sign, and span 1.28 eV, or 28% of r²SCAN+rVV10's value. RPBE, without dispersion, has the same sign as r²SCAN+rVV10."}, {"quantity": "energy of the whole removal from this site", "definition": "[the starting surface] + 3 HBr → [the surface without its Sn atom and 4 F] + SnFBr₃ + 3 HF", "eV": {"r²SCAN+rVV10": 2.89, "HSE06-D3(BJ)": 2.04, "rev-vdW-DF2": 1.59, "RPBE": -0.14, "ωB97M-V": 2.56}, "agreement": "The 4 methods with dispersion agree on the sign, and span 1.30 eV, or 45% of r²SCAN+rVV10's value. RPBE, without dispersion, has the opposite sign to r²SCAN+rVV10."}, {"quantity": "energy of the whole removal from the bulk crystal", "definition": "[one Sn atom's share of the bulk crystal] + 3 HBr → SnFBr₃ + 3 HF", "eV": {"r²SCAN+rVV10": 0.45, "HSE06-D3(BJ)": -0.26, "rev-vdW-DF2": -0.22, "RPBE": -1.31, "ωB97M-V": 0.23}, "agreement": "The 4 methods with dispersion disagree on the sign, and span 0.71 eV, or 158% of r²SCAN+rVV10's value. RPBE, without dispersion, has the opposite sign to r²SCAN+rVV10."}, {"quantity": "energy to take up the last ligand from another reagent", "definition": "[the surface with 2 Br on its Sn atom and 2 F fewer] + SiBr₄ → [the surface with 3 Br on its Sn atom and 3 F fewer] + SiFBr₃", "eV": {"r²SCAN+rVV10": -0.19, "HSE06-D3(BJ)": -0.29, "rev-vdW-DF2": -0.42, "RPBE": -0.58, "ωB97M-V": -0.14}, "agreement": "The 4 methods with dispersion agree on the sign, and span 0.28 eV, or 147% of r²SCAN+rVV10's value. RPBE, without dispersion, has the same sign as r²SCAN+rVV10."}, {"quantity": "energy of the whole removal from this site by that reagent", "definition": "[the starting surface] + 3 SiBr₄ → [the surface without its Sn atom and 4 F] + SnFBr₃ + 3 SiFBr₃", "eV": {"r²SCAN+rVV10": 1.24, "HSE06-D3(BJ)": 0.83, "rev-vdW-DF2": 0.15, "RPBE": -1.51, "ωB97M-V": 0.96}, "agreement": "The 4 methods with dispersion agree on the sign, and span 1.09 eV, or 88% of r²SCAN+rVV10's value. RPBE, without dispersion, has the opposite sign to r²SCAN+rVV10."}], "notes": ["In the search for the surface with 2 Br on its Sn atom and 2 F fewer, the learned potential met a form 0.91 eV below its own lowest, in which a ligand was no longer bonded to the reacting atom, and which DFT didn't calculate. That form was passed over, so the state may be metastable.", "In the search for the surface with 3 Br on its Sn atom and 3 F fewer, the learned potential met a form 0.73 eV below its own lowest, in which a ligand was no longer bonded to the reacting atom, and which DFT didn't calculate. That form was passed over, so the state may be metastable."], "states": {"about": "All of these are r²SCAN+rVV10's, unless a key names another method. An atom's number is its place in the cell, and a bonded neighbour is any atom within about 1.3 times the sum of the covalent radii. A slab's gap and edges are those of the whole thin slab at its k-points, surface states and underside included, so they aren't the material's own. Where a molecule has no bound empty level, its LUMO is a state of its box. The dipole is the whole cell's, and is positive where its positive end is on top. Numbers differ from state to state. Positions are those of the reacting atom, its ligands and their bonded neighbours, or of the atoms around a vacancy, with the vacuum along +z.", "each": [{"state": "the starting surface", "formula": "Sn₃₀F₁₂₀", "bonded_neighbours_Å": {"Sn13": "F79 1.87, F80 1.89, F78 2.03, F83 2.03, F117 2.03, F92 2.03"}, "bonds_that_tie_it_to_the_surface_Å": {"Sn13": [2.03, 2.03, 2.03, 2.03]}, "bader_charges_e": {"Sn13": 2.87}, "gap_eV": {"r²SCAN+rVV10": 4.47, "HSE06-D3(BJ)": 5.94}, "band_edges_from_the_vacuum_eV": {"r²SCAN+rVV10": {"highest_filled": -11.32, "lowest_empty": -6.85}, "HSE06-D3(BJ)": {"highest_filled": -12.55, "lowest_empty": -6.61}}, "dipole_e_Å": 0.0, "positions_Å": "Sn13 6.42 0.00 15.54; F78 7.06 1.93 15.56; F79 6.42 0.00 17.41; F80 6.42 0.00 13.65; F83 8.35 -0.64 15.56; F92 5.78 -1.93 15.56; F117 4.49 0.64 15.56"}, {"state": "the surface with 2 Br on its Sn atom and 2 F fewer", "formula": "Sn₃₀Br₂F₁₁₈", "other_starts_relaxed_by_dft_lie_higher_by_eV": [0.0, 0.13, 0.32], "bonded_neighbours_Å": {"Sn13": "F79 1.90, F78 2.03, F115 2.07, F82 2.07, Br150 2.44, Br149 2.62"}, "bonds_that_tie_it_to_the_surface_Å": {"Sn13": [2.03, 2.07, 2.07]}, "ligands'_bonds_to_metal_atoms_Å": ["Br: Br149–Sn13 2.62, Br149–Sn16 2.56", "Br: Br150–Sn13 2.44"], "rise_from_its_starting_place_Å": 0.4, "bader_charges_e": {"Sn13": 2.46, "Br149": -0.41, "Br150": -0.35, "sum over the ligands": -0.76}, "gap_eV": {"r²SCAN+rVV10": 2.54, "HSE06-D3(BJ)": 3.42}, "dipole_e_Å": 0.41}, {"state": "the surface with 3 Br on its Sn atom and 3 F fewer", "formula": "Sn₃₀Br₃F₁₁₇", "other_starts_relaxed_by_dft_lie_higher_by_eV": [0.04, 0.26, 0.26], "bonded_neighbours_Å": {"Sn13": "F78 1.90, F114 2.06, F89 2.06, Br150 2.44, Br148 2.65, Br149 2.65"}, "bonds_that_tie_it_to_the_surface_Å": {"Sn13": [2.06, 2.06]}, "ligands'_bonds_to_metal_atoms_Å": ["Br: Br148–Sn10 2.61, Br148–Sn13 2.65", "Br: Br149–Sn4 2.61, Br149–Sn13 2.65", "Br: Br150–Sn13 2.44"], "rise_from_its_starting_place_Å": 0.83, "bader_charges_e": {"Sn13": 2.31, "Br148": -0.42, "Br149": -0.42, "Br150": -0.35, "sum over the ligands": -1.19}, "gap_eV": {"r²SCAN+rVV10": 2.6, "HSE06-D3(BJ)": 3.49}, "band_edges_from_the_vacuum_eV": {"r²SCAN+rVV10": {"highest_filled": -8.79, "lowest_empty": -6.19}, "HSE06-D3(BJ)": {"highest_filled": -9.41, "lowest_empty": -5.92}}, "dipole_e_Å": 0.56, "positions_Å": "Sn4 10.42 -1.35 15.88; Sn10 7.72 4.00 15.87; Sn13 6.09 -0.15 16.37; F78 7.01 0.33 14.78; F89 5.73 -1.94 15.41; F114 4.42 0.59 15.41; Br148 6.55 2.24 17.39; Br149 8.32 -1.13 17.40; Br150 4.81 -0.82 18.34"}, {"state": "HBr", "formula": "HBr", "bonded_neighbours_Å": {"H1": "Br2 1.42"}, "bader_charges_e": {"H1": 0.13, "Br2": -0.13}}, {"state": "HF", "formula": "HF", "bonded_neighbours_Å": {"H1": "F2 0.92"}, "bader_charges_e": {"H1": 0.72, "F2": -0.72}}, {"state": "the surface without its Sn atom and 4 F", "formula": "Sn₂₉F₁₁₆", "other_starts_relaxed_by_dft_lie_higher_by_eV": [0.0, 0.07, 0.16], "bonded_neighbours_Å": {"F82": "Sn4 1.90", "F78": "Sn21 1.90", "F77": "Sn10 1.86", "F79": "Sn20 1.90", "Sn21": "F113 1.88, F78 1.90, F114 1.92, F123 2.08, F112 2.10, F143 2.13", "Sn15": "F92 1.86, F93 1.88, F102 2.00, F124 2.01, F91 2.04", "Sn10": "F77 1.86, F70 1.88, F67 2.00, F68 2.01, F69 2.04", "Sn20": "F105 1.89, F79 1.90, F111 2.02, F75 2.03, F99 2.04, F110 2.04"}, "gap_eV": {"r²SCAN+rVV10": 3.42, "HSE06-D3(BJ)": 4.88}, "dipole_e_Å": 0.05, "positions_Å": "Sn10 7.72 16.62 15.20; Sn15 5.11 9.08 15.18; Sn20 5.14 15.41 11.73; Sn21 2.71 14.12 15.61; F77 7.22 15.30 16.40; F78 4.50 13.52 15.63; F79 5.30 15.49 13.62; F82 8.34 12.18 15.63"}, {"state": "SnFBr₃", "formula": "SnBr₃F", "bonded_neighbours_Å": {"Sn1": "F2 1.90, Br5 2.44, Br4 2.44, Br3 2.44"}, "bader_charges_e": {"Sn1": 1.99, "F2": -0.7, "Br3": -0.43, "Br4": -0.43, "Br5": -0.43}, "homo_lumo_gap_eV": {"r²SCAN+rVV10": 4.04, "HSE06-D3(BJ)": 4.88}, "positions_Å": "Sn1 7.98 8.07 7.83; F2 6.61 9.06 8.70; Br3 9.19 9.66 6.43; Br4 6.86 6.35 6.51; Br5 9.39 7.13 9.58"}, {"state": "SnF₄", "formula": "SnF₄", "bonded_neighbours_Å": {"Sn1": "F5 1.88, F4 1.88, F2 1.88, F3 1.88"}, "bader_charges_e": {"Sn1": 2.72, "F5": -0.68}}, {"state": "SiBr₄", "formula": "SiBr₄", "bonded_neighbours_Å": {"Si1": "Br4 2.19, Br3 2.19, Br5 2.19, Br2 2.19"}, "bader_charges_e": {"Si1": 2.72, "Br5": -0.68}}, {"state": "SiFBr₃", "formula": "SiBr₃F", "bonded_neighbours_Å": {"Si1": "F2 1.58, Br3 2.18, Br4 2.18, Br5 2.18"}, "bader_charges_e": {"Si1": 2.94, "F2": -0.86, "Br5": -0.69}}]}, "run_times": ["r²SCAN+rVV10 relaxation in our DFT code, with the learned potential PET-MAD choosing the steps, 18 runs (145 to 150 atoms): 55 to 226 s each on 16 vCPUs (AMD EPYC, Intel Xeon).", "r²SCAN+rVV10 single point in our DFT code, with a search for lower electronic states, 18 runs (145 to 150 atoms): 74 to 197 s each on 16 vCPUs (AMD EPYC, AMD EPYC 9755, Intel Xeon).", "search for low forms with the learned potential PET-MAD and D3(BJ), 9 runs (145 to 150 atoms): 1,870 to 8,498 s each on 16 vCPUs (AMD EPYC, Intel Xeon).", "search for low forms with the learned potential PET-MAD and D3(BJ) (150 atoms): 3,029 s on 32 vCPUs (AMD EPYC).", "rev-vdW-DF2 single point in our DFT code, with a search for lower electronic states, 5 runs (145 to 150 atoms): 54 to 157 s each on 16 vCPUs (AMD EPYC, AMD EPYC 9755, Intel Xeon 6975P-C).", "RPBE single point in our DFT code, with a search for lower electronic states, 5 runs (145 to 150 atoms): 41 to 105 s each on 16 vCPUs (AMD EPYC, AMD EPYC 9755, Intel Xeon 6975P-C).", "HSE06-D3(BJ) single point in our DFT code, with a search for lower electronic states, 2 runs (145 to 150 atoms): 19 to 20 s each on one H200.", "ωB97M-V single point in our DFT code, with a search for lower electronic states, 2 runs (145 to 150 atoms): 34 to 40 s each on one H200.", "HSE06-D3(BJ) single point in our DFT code, with a search for lower electronic states, 2 runs (150 atoms): 17 to 19 s each on one H100.", "ωB97M-V single point in our DFT code, with a search for lower electronic states, 2 runs (150 atoms): 42 to 43 s each on one H100.", "search for a molecule's low forms with the learned potential OrbMol-v2, 6 runs (2 to 5 atoms): 9 to 21 s each on 8 vCPUs (AMD EPYC, Intel Xeon).", "r²SCAN+rVV10 relaxation of a molecule in our DFT code, with the learned potential OrbMol-v2 choosing the steps, 6 runs (2 to 5 atoms): 12 to 32 s each on 16 vCPUs (AMD EPYC).", "r²SCAN+rVV10 single point of a molecule in our DFT code, with a search for lower electronic states, 6 runs (2 to 5 atoms): 32 to 47 s each on 8 vCPUs (AMD EPYC, AMD EPYC 9755).", "rev-vdW-DF2 single point of a molecule in our DFT code, with a search for lower electronic states, 6 runs (2 to 5 atoms): 18 to 35 s each on 8 vCPUs (AMD EPYC, AMD EPYC 9755).", "RPBE single point of a molecule in our DFT code, with a search for lower electronic states, 6 runs (2 to 5 atoms): 9 to 21 s each on 8 vCPUs (AMD EPYC, AMD EPYC 9755).", "HSE06-D3(BJ) single point of a molecule in our DFT code, with a search for lower electronic states, 2 runs (2 atoms): 19 to 21 s each on 8 vCPUs (AMD EPYC).", "ωB97M-V single point of a molecule in our DFT code, with a search for lower electronic states, 2 runs (2 atoms): 59 to 66 s each on 8 vCPUs (AMD EPYC).", "HSE06-D3(BJ) single point of a molecule in our DFT code, with a search for lower electronic states (5 atoms): 9 s on one H100.", "ωB97M-V single point of a molecule in our DFT code, with a search for lower electronic states, 2 runs (5 atoms): 14 to 17 s each on one H100.", "HSE06-D3(BJ) single point of a molecule in our DFT code, with a search for lower electronic states, 3 runs (5 atoms): 10 to 11 s each on one H200.", "ωB97M-V single point of a molecule in our DFT code, with a search for lower electronic states, 2 runs (5 atoms): 13 to 17 s each on one H200.", "HSE06-D3(BJ) single point in our DFT code, with a search for lower electronic states (145 atoms): 587 s on 16 vCPUs (Intel Xeon 6975P-C).", "ωB97M-V single point in our DFT code, with a search for lower electronic states (145 atoms): 1,337 s on 16 vCPUs (AMD EPYC).", "r²SCAN+rVV10 single point of the bulk crystal in our DFT code, with a search for lower electronic states (5 atoms): 7 s on 16 vCPUs (AMD EPYC).", "rev-vdW-DF2 single point of the bulk crystal in our DFT code, with a search for lower electronic states (5 atoms): 5 s on 16 vCPUs (AMD EPYC).", "RPBE single point of the bulk crystal in our DFT code, with a search for lower electronic states (5 atoms): 6 s on 16 vCPUs (AMD EPYC).", "HSE06-D3(BJ) single point of the bulk crystal in our DFT code, with a search for lower electronic states (5 atoms): 16 s on one H200.", "ωB97M-V single point of the bulk crystal in our DFT code, with a search for lower electronic states (5 atoms): 18 s on one H100."]}